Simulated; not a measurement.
{"formula": "Sc3CuN", "space_group": "Imma", "property": "Bader charges", "method": {"name": "r²SCAN, with Bader's analysis of the density", "program": "our DFT code", "known_error": "In our tests on over 100 crystals, our DFT code's and VASP's mean charges of an element differed by 0.01 e in the median, and by about 0.3 e at most, in perchlorates, where our DFT code's match a calculation with all the electrons."}, "notes": ["A Bader charge is not an oxidation state: in a salt it's usually smaller, and in an alloy it also counts how the atoms share the space.", "Our own script averages the atoms' charges, and gives any maximum of the density on a bond between two like atoms of a non-metal or metalloid to those atoms.", "Electrons between the atoms, as in an electride, count as an atom's unless the density has a maximum there."], "values": {"mean_charges_e": {"Sc": 1.51, "Cu": -2.48, "N": -2.03}, "mean_basin_volumes_Å3": {"Sc": 11.8, "Cu": 31.5, "N": 14.5}}, "structure": {"cell": {"a": 6.217, "b": 8.574, "c": 6.103}, "sites": [["Sc", "4e", 0, 0.25, 0.0895], ["Sc", "8g", 0.25, 0.5471, 0.25], ["Cu", "4e", 0, 0.25, 0.5125], ["N", "4a", 0, 0, 0]], "relaxed_in": "r²SCAN", "starting_structure": "a calculated one from the Open Quantum Materials Database"}, "ground_state": {"method": "r²SCAN", "program": "our DFT code", "energy_above_hull_meV_per_atom": 1, "magnetic_order": "none"}, "notes_on_the_results": {"notes": ["The remaining notes are on the crystal's structure and ground state.", "The crystal's relaxation began in space group P-1 with 10 atoms in the primitive cell, and ended within 0.03 Å of the higher symmetry of space group Imma."]}, "run_times": {"this_property": ["Our DFT code, r²SCAN single point with Bader charges (10 atoms, 8×8×8 k-mesh): 20 s on 16 vCPUs (AMD EPYC)."]}}